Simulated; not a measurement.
{"formula": "Ba12IrPd6", "space_group": "R-3", "property": "orbital make-up of the electronic states", "method": {"name": "r²SCAN, with Löwdin's projections of the states", "program": "our DFT code", "known_error": "In our tests on 61 crystals, our DFT code and VASP agreed within 0.05 eV on a centre and 1 point on a share nine times in ten, but another choice of orbitals often changes a share by 10 to 60% of itself, and typically moves a centre by 0.1 eV, or by 0.3 for an early metal's d and 0.7 for a metal's p."}, "notes": ["Our DFT code projects the states on free atoms' orbitals, made orthogonal by Löwdin's method, and our own script averages over energy, so counts and shares are approximate.", "A shell's centre is the mean energy of the middle 80% of its filled states, over all its element's atoms, and its marks are the means around their 10% and 90% points. Its count includes its share of the bonds, so a formally empty shell has one too.", "Energies are from the Fermi level, and states are counted down to −12 eV, or −17 for Ba 5p. A shell may have gaps between its marks, so its centre is a mean and needn't be a level. Weight in a distant band can pull a mark far out, and the centre too.", "Densities of states are of both spins, and are converged to about 5%, except beside narrow peaks and in dips. Those at the Fermi level are averaged over about 0.1 eV, so beside a steep edge they take in its tail.", "The rest of the states lies in shells that aren't named, such as most elements' outer s, or in no orbital, as between the atoms. Most metals' empty p shells aren't projected on, so their neighbours' counts and shares take in part of that weight.", "The empty d shell of Ba is projected on for the shares, and not for the counts.", "The d shell of Ba is wide enough to take in part of the neighbours' states, so its weight at the Fermi level can be too high.", "These states are calculated without spin–orbit coupling, which would split Ba 5p and Ir 5d."], "values": {"filled_shells": {"Ba 5p": {"electrons_per_atom": 6.0, "centre_eV": -14.08, "lower_mark_eV": -14.4, "upper_mark_eV": -13.8}, "Ir 5d": {"electrons_per_atom": 8.9, "centre_eV": -1.92, "lower_mark_eV": -2.3, "upper_mark_eV": -1.5}, "Pd 4d": {"electrons_per_atom": 9.7, "centre_eV": -2.63, "lower_mark_eV": -2.8, "upper_mark_eV": -2.5}}, "states_at_the_fermi_level_per_eV_per_atom": 0.71, "mean_states_per_eV_per_atom_in_ranges_from_the_fermi_level": {"−1.5 to 0 eV": 0.42, "−0.3 to 0 eV": 0.74, "0 to 0.3 eV": 0.64, "0 to 1.5 eV": 0.91}, "shares_at_the_fermi_level_percent": {"Ba 5d": 66, "Pd 4d": 3, "Ir 5d": 1, "the rest": 30}, "states_at_the_fermi_level_per_eV_per_atom_of_its_element": {"Ba 5d": 0.74, "Ir 5d": 0.17, "Pd 4d": 0.061}}, "structure": {"cell": {"a": 14.084, "c": 13.32}, "sites": [["Ba", "18f", 0.0229, 0.2154, 0.3938], ["Ba", "18f", 0.0361, 0.197, 0.8816], ["Ir", "3a", 0, 0, 0], ["Pd", "18f", 0.043, 0.2631, 0.6456]], "relaxed_in": "r²SCAN", "starting_structure": "a calculated one from the Alexandria database"}, "ground_state": {"method": "r²SCAN", "program": "our DFT code", "energy_above_hull_meV_per_atom": 45, "magnetic_order": "none"}, "notes_on_the_results": {"notes": ["Within 1.5 eV of the Fermi level the density of states, per eV and atom and averaged over about 0.1 eV, is highest (1.37) at +1.00 eV. Unaveraged, it is under 0.002, as in a gap or a very light band, from about −1.33 to −0.73 eV."]}, "run_times": {"this_property": ["Our DFT code, r²SCAN single point with density of states, 2 runs (19 atoms, 4×4×4 k-mesh, 8×8×8 k-mesh for the density of states): 2.5 to 3.0 min each on 16 vCPUs (Intel Xeon).", "Of these, the runs added for the analysis of the shells (methods run: r²SCAN) used 48 vCPU-minutes.", "Of these, the runs added for the analysis of the Fermi level (methods run: r²SCAN) used 40 vCPU-minutes.", "A calculation may also rest on runs that weren't added for it."]}}